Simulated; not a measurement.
{"material": "amorphous Ta₇₀Zr₃₀ oxide", "nominal_atomic_percent": {"O": 70.15, "Ta": 20.9, "Zr": 8.96}, "how_its_cells_were_made": "The learned potential PET-MAD-S 1.6 cooled 6 melts of about 100 atoms (starting temperature 4100 to 4500 K) at 91 to 99 K/ps, with its pressure corrected to DFT's, to 45% of their starting temperature, and then to 300 K in a few ps. VASP, in r²SCAN+rVV10 without spin, then relaxed each glass's atoms and volume at 0 K. Springs kept the hot anions from pairing. So fast a quench leaves more disorder than a real glass has, and the composition may really crystallise or unmix.", "cell": "Number 4 of 6. One cell's values scatter about the glass's.", "atoms_in_the_cell": {"O": 73, "Ta": 22, "Zr": 9}, "structure": {"method": "A learned potential's quench, last relaxed in r²SCAN+rVV10 by our DFT code.", "cubic_cell_side_angstrom": 11.089, "positions_angstrom": {"O": [[5.72, 8.72, 0.81], [6.54, 5.83, 0.96], [10.46, 4.6, 0.5], [2.02, 4.36, 4.72], [7.37, 3.52, 10.44], [8.67, 9.1, 4.52], [10.05, 7.22, 10.19], [3.87, 3.34, 2.47], [0.98, 10.87, 1.8], [4.49, 8.84, 9.0], [0.34, 9.47, 6.4], [7.45, 6.31, 9.6], [5.87, 4.44, 8.35], [1.03, 3.23, 9.6], [10.91, 1.01, 5.2], [1.55, 9.94, 4.2], [7.65, 9.02, 9.69], [4.1, 6.05, 2.39], [8.07, 1.06, 4.67], [0.03, 2.7, 3.29], [3.4, 8.75, 2.01], [6.78, 6.18, 3.3], [2.28, 9.16, 10.79], [6.3, 3.02, 2.07], [2.48, 0.34, 9.48], [1.44, 6.54, 6.16], [7.37, 5.06, 6.32], [2.87, 5.97, 8.36], [9.79, 5.88, 3.11], [10.96, 10.0, 8.88], [0.4, 0.85, 10.89], [3.85, 3.41, 7.1], [9.04, 11.05, 10.29], [7.52, 1.32, 8.54], [2.27, 1.56, 3.7], [8.6, 7.67, 1.4], [8.24, 3.42, 3.93], [1.36, 3.77, 7.28], [6.08, 10.9, 6.46], [4.37, 5.62, 6.04], [6.1, 0.4, 2.8], [2.3, 7.28, 3.95], [4.88, 4.25, 0.39], [9.89, 4.78, 7.97], [1.54, 2.8, 1.2], [0.72, 1.36, 7.81], [5.65, 4.14, 4.32], [9.4, 1.91, 0.82], [2.52, 6.67, 0.05], [1.9, 8.41, 8.36], [6.69, 7.55, 7.44], [9.03, 6.8, 5.8], [8.28, 10.35, 1.46], [9.96, 0.19, 2.98], [8.81, 10.43, 6.77], [9.34, 2.3, 6.7], [11.0, 7.85, 4.7], [10.3, 4.36, 5.2], [6.53, 2.48, 6.16], [6.42, 8.92, 3.17], [4.27, 10.05, 4.08], [3.82, 0.25, 1.12], [0.64, 7.51, 1.94], [6.42, 1.11, 0.02], [10.49, 9.31, 0.35], [3.16, 0.75, 7.05], [4.62, 1.47, 4.81], [3.04, 9.46, 6.32], [4.95, 6.58, 9.86], [1.48, 5.22, 2.45], [9.42, 8.05, 7.87], [9.75, 2.57, 9.53], [3.95, 2.38, 9.97]], "Ta": [[9.61, 9.04, 9.7], [0.78, 0.43, 3.68], [9.83, 2.6, 4.68], [6.85, 7.56, 1.79], [1.74, 8.41, 5.37], [2.5, 7.08, 1.89], [8.05, 1.64, 10.37], [2.08, 3.37, 3.01], [5.6, 4.18, 6.46], [10.72, 3.03, 7.97], [2.64, 5.12, 6.69], [6.2, 7.97, 9.12], [4.89, 9.92, 2.32], [2.13, 10.87, 0.17], [6.14, 4.93, 10.16], [9.68, 8.67, 6.01], [4.34, 11.03, 5.78], [10.08, 11.01, 1.0], [5.46, 4.78, 2.38], [3.08, 7.57, 9.48], [7.76, 0.86, 6.76], [11.08, 2.89, 0.07]], "Zr": [[7.96, 10.5, 3.33], [10.28, 6.56, 0.98], [8.31, 5.43, 4.44], [6.35, 2.19, 3.98], [4.83, 2.15, 0.61], [8.5, 6.16, 7.76], [0.49, 5.89, 4.17], [1.51, 10.44, 7.85], [2.65, 2.28, 8.42]]}}, "density": {"method": "The volume that VASP's r²SCAN+rVV10 gave after the learned potential's quench.", "known_error": "It was 4% from the measured density (root mean square) in 45 oxide glasses and dense films.", "g_per_cm3": 7.27}, "thermal_conductivity": {"method": "Calculated by the harmonic theory of Allen and Feldman, in r²SCAN+rVV10 without spin, by our plane-wave PAW DFT code. That relaxed the cell's atoms again at its volume, to 0.003 eV/Å, and found its force constants by perturbation theory, at 500 eV and Γ. They were interpolated to 4×4×4 wavevectors, with the long-ranged forces of the Born charges. A mode's diffusivity sums its couplings to the others by the heat flux, and we gave that sum's delta function a Gaussian's standard deviation of 1.1 meV, which is four spacings of the lower half of the modes. The modes have Bose–Einstein statistics, and the structure is frozen at every temperature. Anharmonicity, the long free paths of sound waves, any electrons' heat and a film's interfaces are left out.", "known_error": "It usually reads low, and it failed its check on films. For about 55 bulk oxide glasses at room temperature, it gave a median 0.8 of the measured value, and 0.65 to 1.1 for eight in ten. About a quarter of those were measured as diffusivities, which we multiplied by our own heat capacities. For 19 oxide and nitride films the median was 0.8 too, but that range was 0.5 to 1.6, and it predicted the changes between one laboratory's films no better than assuming none. In–Zn and In–Ga–Zn oxides read 0.45 to 0.75, and no oxide of Hf or Zr could be checked. Other temperatures are nearly unchecked, and the cold values can be much lower still, as Si₃N₄'s was at 100 K.", "at_300_k_w_per_m_k": 0.776, "along_x_y_and_z_at_300_k_w_per_m_k": [0.773, 0.77, 0.785], "by_temperature_w_per_m_k": {"100 K": 0.38, "150 K": 0.529, "200 K": 0.638, "250 K": 0.718, "300 K": 0.776, "400 K": 0.852, "500 K": 0.895, "600 K": 0.922}}, "dielectric_response": {"method": "Perturbation theory in r²SCAN+rVV10 by our DFT code, on a shifted 2×2×2 mesh, with the ions' part from the harmonic modes at Γ. One soft mode can dominate that part in a cell.", "known_error": "These weren't themselves checked against measurements. In 356 oxide cells both constants were a median 2% above those of a method in VASP, whose static constant erred by about 25% against measured oxides. That one was 1.6 to 1.8 times too high for five of nine films with much La or Zr, and only 0.4 to 0.6 of the four highest measured constants, those of Nb₂O₅, SrTa₂O₆, LaLuO₃ and a bismuth borate.", "electronic_dielectric_constant": 4.57, "static_dielectric_constant": 24.3, "mean_born_charges_e": {"O": -2.57, "Ta": 6.3, "Zr": 5.42}}, "run_times": ["r²SCAN+rVV10 relaxation, perturbation theory with a field and Allen–Feldman sums in our DFT code (104 atoms): 625 s on 16 vCPUs (AMD EPYC)."]}